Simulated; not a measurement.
{"series": "Core levels of the products of the adsorption of HBr on the metals, nitrides and oxides that meet in selective deposition", "what_changes": "the surface", "about": "These values are gathered from the members' own records, and the series may have further members that aren't given here. A pair of members is compared in the methods that have both. The methods disagree on it if two put it in opposite orders, each by more than any stated margin, and it's otherwise too close to tell if one is within that margin. Signs are counted likewise. A percentage is null where the mean size is within the margin. Agreement between methods doesn't show that they're right.", "quantities": [{"quantity": "Br 3d5/2 binding energy from the Fermi level, in eV", "methods_and_checks": ["Plane-wave PAW DFT in VASP 6.6.1, as the difference of total energies with and without a core hole, corrected on a surface for the hole's periodic images. Each functional takes the same structure, which r²SCAN+rVV10 in our DFT code relaxed, mostly from a learned potential's proposal. Each element's binding energies are tied to one measured line, so the functionals' agreement on their size shows little, and it's their changes between members that test them. The runs have a frozen core, and on our test molecules r²SCAN's 2p shifts of Al, Si, P and S were on average 6 to 7% larger than all-electron PySCF's, by up to 0.6 eV, and some metals' were off by as large a share or more. A small shift whose initial- and final-state parts nearly cancel can be off by a larger one. A member with unlike atoms of an element gives the sort that its note names. Unless the quantity names an element, that atom can be of another element from one member to the next, as the one that binds comes first. Outside metals each face has its own zero, its vacuum level, so a change of binding energy between faces includes that of their potentials, and spectra wouldn't show it as it stands. Members can differ in their site and coverage, and their own records have the known errors."], "members": [{"member": "bare Cu(111)", "note": "3d5/2 of Br, bonded to 3 Cu of the surface", "r²SCAN": 68.72, "RPBE": 68.83, "PBEsol": 68.79}, {"member": "bare Co(0001)", "note": "3d5/2 of Br, bonded to 3 Co of the surface", "r²SCAN": 69.02, "RPBE": 69.12, "PBEsol": 69.08}, {"member": "bare Ru(0001)", "note": "3d5/2 of Br, bonded to 3 Ru of the surface", "r²SCAN": 69.3, "RPBE": 69.41, "PBEsol": 69.4}, {"member": "Ru(0001), with a quarter layer of O in hcp hollows (2×2)", "note": "3d5/2 of Br, bonded to 3 Ru of the surface", "r²SCAN": 69.1, "RPBE": 69.21, "PBEsol": 69.21}, {"member": "bare Mo(110)", "note": "3d5/2 of Br, bonded to 3 Mo of the surface", "r²SCAN": 69.69, "RPBE": 69.76, "PBEsol": 69.75}, {"member": "Mo(110), with half a layer of O in threefold hollows (2×1)", "note": "3d5/2 of Br, bonded to 3 Mo of the surface", "r²SCAN": 69.12, "RPBE": 69.23, "PBEsol": 69.24}, {"member": "bare W(110)", "note": "3d5/2 of Br, bonded to 3 W of the surface; its sort is unchecked against measurements", "r²SCAN": 69.86, "RPBE": 69.94, "PBEsol": 69.92}, {"member": "bare TiN(100)", "note": "3d5/2 of Br, bonded to Ti of the surface; its sort is unchecked against measurements", "r²SCAN": 68.43, "RPBE": 68.46, "PBEsol": 68.38}, {"member": "TiN(111), with a full layer of O in the places of the next N, and H on one O in three", "note": "3d5/2 of Br (which has no bond to the surface); its sort is unchecked against measurements", "r²SCAN": 67.96, "RPBE": 68.02, "PBEsol": 68.01}], "agreement": {"margin": 0.1, "all methods": {"on_each_member's_sign": {"agree": 9, "disagree": 0}, "on_each_pair's_order": {"agree": 33, "disagree": 0, "too_close_to_tell": 3}}, "RPBE against r²SCAN": {"on_each_member's_sign": {"agree": 9, "disagree": 0}, "on_each_pair's_order": {"agree": 33, "disagree": 0, "too_close_to_tell": 3}, "mean_difference": 0.0867, "mean_absolute_difference_as_percent_of_the_mean_size": 0.1, "mean_absolute_difference_in_changes_between_members_as_percent_of_their_mean_size": 4.6}, "PBEsol against r²SCAN": {"on_each_member's_sign": {"agree": 9, "disagree": 0}, "on_each_pair's_order": {"agree": 33, "disagree": 0, "too_close_to_tell": 3}, "mean_difference": 0.0644, "mean_absolute_difference_as_percent_of_the_mean_size": 0.1, "mean_absolute_difference_in_changes_between_members_as_percent_of_their_mean_size": 7.5}}}, {"quantity": "shift from free HBr's Br bonded to H, in eV", "methods_and_checks": ["Plane-wave PAW DFT in VASP 6.6.1, as the difference of total energies with and without a core hole, corrected on a surface for the hole's periodic images. Each functional takes the same structure, which r²SCAN+rVV10 in our DFT code relaxed, mostly from a learned potential's proposal. Each element's binding energies are tied to one measured line, so the functionals' agreement on their size shows little, and it's their changes between members that test them. The runs have a frozen core, and on our test molecules r²SCAN's 2p shifts of Al, Si, P and S were on average 6 to 7% larger than all-electron PySCF's, by up to 0.6 eV, and some metals' were off by as large a share or more. A small shift whose initial- and final-state parts nearly cancel can be off by a larger one. A member with unlike atoms of an element gives the sort that its note names. Unless the quantity names an element, that atom can be of another element from one member to the next, as the one that binds comes first. Outside metals each face has its own zero, its vacuum level, so a change of binding energy between faces includes that of their potentials, and spectra wouldn't show it as it stands. Members can differ in their site and coverage, and their own records have the known errors."], "members": [{"member": "bare Cu(111)", "note": "3d5/2 of Br, bonded to 3 Cu of the surface; counted from free HBr's Br bonded to H", "r²SCAN": -3.79, "RPBE": -3.92, "PBEsol": -3.65}, {"member": "bare Co(0001)", "note": "3d5/2 of Br, bonded to 3 Co of the surface; counted from free HBr's Br bonded to H", "r²SCAN": -3.32, "RPBE": -3.46, "PBEsol": -3.17}, {"member": "bare Ru(0001)", "note": "3d5/2 of Br, bonded to 3 Ru of the surface; counted from free HBr's Br bonded to H", "r²SCAN": -3.01, "RPBE": -3.09, "PBEsol": -2.78}, {"member": "Ru(0001), with a quarter layer of O in hcp hollows (2×2)", "note": "3d5/2 of Br, bonded to 3 Ru of the surface; counted from free HBr's Br bonded to H", "r²SCAN": -3.05, "RPBE": -3.13, "PBEsol": -2.84}, {"member": "bare Mo(110)", "note": "3d5/2 of Br, bonded to 3 Mo of the surface; counted from free HBr's Br bonded to H", "r²SCAN": -3.03, "RPBE": -3.15, "PBEsol": -2.87}, {"member": "Mo(110), with half a layer of O in threefold hollows (2×1)", "note": "3d5/2 of Br, bonded to 3 Mo of the surface; counted from free HBr's Br bonded to H", "r²SCAN": -3.15, "RPBE": -3.23, "PBEsol": -2.97}, {"member": "bare W(110)", "note": "3d5/2 of Br, bonded to 3 W of the surface; counted from free HBr's Br bonded to H; its sort is unchecked against measurements", "r²SCAN": -2.58, "RPBE": -2.74, "PBEsol": -2.52}, {"member": "bare TiN(100)", "note": "3d5/2 of Br, bonded to Ti of the surface; counted from free HBr's Br bonded to H; its sort is unchecked against measurements", "r²SCAN": -6.22, "RPBE": -6.27, "PBEsol": -6.07}, {"member": "TiN(111), with a full layer of O in the places of the next N, and H on one O in three", "note": "3d5/2 of Br (which has no bond to the surface); counted from free HBr's Br bonded to H; its sort is unchecked against measurements", "r²SCAN": -5.92, "RPBE": -5.99, "PBEsol": -5.79}, {"member": "β-Si₃N₄(0001) with 6.0 NH₂ and 6.0 NH per nm²", "note": "3d5/2 of Br (which has no bond to the surface); counted from free HBr's Br bonded to H; its sort is unchecked against measurements", "r²SCAN": -6.17, "HSE06": -6.22, "PBEsol": -6.04}, {"member": "hydroxylated α-Al₂O₃(0001), with 15.3 bridging OH per nm²", "note": "3d5/2 of Br (which has no bond to the surface); counted from free HBr's Br bonded to H; its sort is unchecked against measurements", "r²SCAN": -5.24, "HSE06": -5.3, "PBEsol": -5.13}, {"member": "hydroxylated monoclinic HfO₂(-111), with 2.3 terminal OH and 2.3 bridging OH per nm²", "note": "3d5/2 of Br, bonded to Hf of the surface; counted from free HBr's Br bonded to H; its sort is unchecked against measurements", "r²SCAN": -3.61, "HSE06": -3.61, "PBEsol": -3.56}], "agreement": {"margin": 0.1, "all methods": {"on_each_member's_sign": {"agree": 12, "disagree": 0}, "on_each_pair's_order": {"agree": 59, "disagree": 0, "too_close_to_tell": 7}}, "PBEsol against r²SCAN": {"on_each_member's_sign": {"agree": 12, "disagree": 0}, "on_each_pair's_order": {"agree": 59, "disagree": 0, "too_close_to_tell": 7}, "mean_difference": 0.142, "mean_absolute_difference_as_percent_of_the_mean_size": 3.5, "mean_absolute_difference_in_changes_between_members_as_percent_of_their_mean_size": 4.0}, "RPBE against r²SCAN": {"on_each_member's_sign": {"agree": 9, "disagree": 0}, "on_each_pair's_order": {"agree": 31, "disagree": 0, "too_close_to_tell": 5}, "mean_difference": -0.101, "mean_absolute_difference_as_percent_of_the_mean_size": 2.7, "mean_absolute_difference_in_changes_between_members_as_percent_of_their_mean_size": 3.1}, "HSE06 against r²SCAN": {"on_each_member's_sign": {"agree": 3, "disagree": 0}, "on_each_pair's_order": {"agree": 3, "disagree": 0}, "mean_difference": -0.0367, "mean_absolute_difference_as_percent_of_the_mean_size": 0.7, "mean_absolute_difference_in_changes_between_members_as_percent_of_their_mean_size": 2.3}}}, {"quantity": "shift from the substrate's own line, of a surface atom that the species has changed, in eV", "methods_and_checks": ["Plane-wave PAW DFT in VASP 6.6.1, as the difference of total energies with and without a core hole, corrected on a surface for the hole's periodic images. Each functional takes the same structure, which r²SCAN+rVV10 in our DFT code relaxed, mostly from a learned potential's proposal. Each element's binding energies are tied to one measured line, so the functionals' agreement on their size shows little, and it's their changes between members that test them. The runs have a frozen core, and on our test molecules r²SCAN's 2p shifts of Al, Si, P and S were on average 6 to 7% larger than all-electron PySCF's, by up to 0.6 eV, and some metals' were off by as large a share or more. A small shift whose initial- and final-state parts nearly cancel can be off by a larger one. A member with unlike atoms of an element gives the sort that its note names. Unless the quantity names an element, that atom can be of another element from one member to the next, as the one that binds comes first. Outside metals each face has its own zero, its vacuum level, so a change of binding energy between faces includes that of their potentials, and spectra wouldn't show it as it stands. Members can differ in their site and coverage, and their own records have the known errors."], "members": [{"member": "bare Cu(111)", "note": "2p3/2 of surface Cu bonded to 9 Cu, and to Br of the species", "r²SCAN": -0.19, "RPBE": -0.2, "PBEsol": -0.2}, {"member": "bare Co(0001)", "note": "2p3/2 of surface Co bonded to 9 Co, and to Br of the species; its own record has a doubt", "r²SCAN": -0.15, "RPBE": -0.2, "PBEsol": -0.21}, {"member": "bare Ru(0001)", "note": "3d5/2 of surface Ru bonded to 9 Ru, and to Br of the species", "r²SCAN": -0.33, "RPBE": -0.31, "PBEsol": -0.29}, {"member": "Ru(0001), with a quarter layer of O in hcp hollows (2×2)", "note": "3d5/2 of surface Ru bonded to O and 9 Ru, and to Br of the species", "r²SCAN": 0.21, "RPBE": 0.19, "PBEsol": 0.2}, {"member": "bare Mo(110)", "note": "3d5/2 of surface Mo bonded to 10 Mo, and to Br of the species", "r²SCAN": -0.17, "RPBE": -0.19, "PBEsol": -0.18}, {"member": "Mo(110), with half a layer of O in threefold hollows (2×1)", "note": "3d5/2 of surface Mo bonded to H, O and 10 Mo, and to Br of the species", "r²SCAN": 0.36, "RPBE": 0.31, "PBEsol": 0.3}, {"member": "bare W(110)", "note": "4f7/2 of surface W bonded to H and 10 W, and to Br of the species; its sort is unchecked against measurements", "r²SCAN": -0.02, "RPBE": -0.03, "PBEsol": -0.02}, {"member": "bare TiN(100)", "note": "2p3/2 of surface Ti bonded to 5 N, and to Br of the species; its sort is unchecked against measurements", "r²SCAN": 0.47, "RPBE": 0.38, "PBEsol": 0.38}, {"member": "β-Si₃N₄(0001) with 6.0 NH₂ and 6.0 NH per nm²", "note": "1s of surface N bonded to 3 H and Si; its sort is unchecked against measurements", "r²SCAN": 3.54, "HSE06": 3.57, "PBEsol": 3.31}, {"member": "hydroxylated α-Al₂O₃(0001), with 15.3 bridging OH per nm²", "note": "1s of surface O bonded to 2 H and 2 Al; its sort is unchecked against measurements", "r²SCAN": 3.22, "HSE06": 3.24, "PBEsol": 3.01}, {"member": "hydroxylated monoclinic HfO₂(-111), with 2.3 terminal OH and 2.3 bridging OH per nm²", "note": "4f7/2 of surface Hf bonded to 6 O, and to Br of the species; its sort is unchecked against measurements", "r²SCAN": 0.15, "HSE06": 0.16, "PBEsol": 0.13}], "agreement": {"margin": 0.1, "all methods": {"on_each_member's_sign": {"agree": 10, "disagree": 0, "too_close_to_tell": 1}, "on_each_pair's_order": {"agree": 47, "disagree": 0, "too_close_to_tell": 8}}, "PBEsol against r²SCAN": {"on_each_member's_sign": {"agree": 10, "disagree": 0, "too_close_to_tell": 1}, "on_each_pair's_order": {"agree": 47, "disagree": 0, "too_close_to_tell": 8}, "mean_difference": -0.06, "mean_absolute_difference_as_percent_of_the_mean_size": 8.4, "mean_absolute_difference_in_changes_between_members_as_percent_of_their_mean_size": 7.1}, "RPBE against r²SCAN": {"on_each_member's_sign": {"agree": 7, "disagree": 0, "too_close_to_tell": 1}, "on_each_pair's_order": {"agree": 24, "disagree": 0, "too_close_to_tell": 4}, "mean_difference": -0.0287, "mean_absolute_difference_as_percent_of_the_mean_size": 14.2, "mean_absolute_difference_in_changes_between_members_as_percent_of_their_mean_size": 11.3}, "HSE06 against r²SCAN": {"on_each_member's_sign": {"agree": 3, "disagree": 0}, "on_each_pair's_order": {"agree": 3, "disagree": 0}, "mean_difference": 0.02, "mean_absolute_difference_as_percent_of_the_mean_size": 0.9, "mean_absolute_difference_in_changes_between_members_as_percent_of_their_mean_size": 0.6}}}, {"quantity": "Br 3d5/2 binding energy from the clean face's vacuum level, in eV", "methods_and_checks": ["Plane-wave PAW DFT in VASP 6.6.1, as the difference of total energies with and without a core hole, corrected on a surface for the hole's periodic images. Each functional takes the same structure, which r²SCAN+rVV10 in our DFT code relaxed, mostly from a learned potential's proposal. Each element's binding energies are tied to one measured line, so the functionals' agreement on their size shows little, and it's their changes between members that test them. The runs have a frozen core, and on our test molecules r²SCAN's 2p shifts of Al, Si, P and S were on average 6 to 7% larger than all-electron PySCF's, by up to 0.6 eV, and some metals' were off by as large a share or more. A small shift whose initial- and final-state parts nearly cancel can be off by a larger one. A member with unlike atoms of an element gives the sort that its note names. Unless the quantity names an element, that atom can be of another element from one member to the next, as the one that binds comes first. Outside metals each face has its own zero, its vacuum level, so a change of binding energy between faces includes that of their potentials, and spectra wouldn't show it as it stands. Members can differ in their site and coverage, and their own records have the known errors."], "members": [{"member": "β-Si₃N₄(0001) with 6.0 NH₂ and 6.0 NH per nm²", "note": "3d5/2 of Br (which has no bond to the surface); its sort is unchecked against measurements", "r²SCAN": 71.19, "HSE06": 71.14, "PBEsol": 71.32}, {"member": "hydroxylated α-Al₂O₃(0001), with 15.3 bridging OH per nm²", "note": "3d5/2 of Br (which has no bond to the surface); its sort is unchecked against measurements", "r²SCAN": 72.12, "HSE06": 72.06, "PBEsol": 72.23}, {"member": "hydroxylated monoclinic HfO₂(-111), with 2.3 terminal OH and 2.3 bridging OH per nm²", "note": "3d5/2 of Br, bonded to Hf of the surface; its sort is unchecked against measurements", "r²SCAN": 73.75, "HSE06": 73.75, "PBEsol": 73.8}], "agreement": {"margin": 0.1, "all methods": {"on_each_member's_sign": {"agree": 3, "disagree": 0}, "on_each_pair's_order": {"agree": 3, "disagree": 0}}, "HSE06 against r²SCAN": {"on_each_member's_sign": {"agree": 3, "disagree": 0}, "on_each_pair's_order": {"agree": 3, "disagree": 0}, "mean_difference": -0.0367, "mean_absolute_difference_as_percent_of_the_mean_size": 0.1, "mean_absolute_difference_in_changes_between_members_as_percent_of_their_mean_size": 2.3}, "PBEsol against r²SCAN": {"on_each_member's_sign": {"agree": 3, "disagree": 0}, "on_each_pair's_order": {"agree": 3, "disagree": 0}, "mean_difference": 0.0967, "mean_absolute_difference_as_percent_of_the_mean_size": 0.1, "mean_absolute_difference_in_changes_between_members_as_percent_of_their_mean_size": 3.1}}}]}